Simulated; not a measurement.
{"formula": "Li2WO3(TeO3)", "space_group": "P2_1/c", "property": "infrared spectrum", "method": {"name": "r²SCAN, from the harmonic vibrations at Γ and the Born charges", "program": "dft", "known_error": "In our tests of r²SCAN on 200 measured infrared and Raman lines of 41 crystals, half of the frequencies were within 1.6% and nine in ten within 7%, soft ones worst, but no intensity was compared with a measurement."}, "notes": ["By symmetry, the optical modes are 30Ag + 30Bg, seen in Raman spectra alone; and 29Au + 28Bu, seen in infrared spectra alone.", "Only a few kinds of bond are examined in naming a mode's motion, so it may also stretch others.", "The lines are at their harmonic, transverse frequencies. Stability away from Γ wasn't calculated. Intensities are areas, averaged over directions and for a mole of the formula as it's written. A relative one has the largest as 100, and is null where symmetry forbids the line. Brackets give the direction of the field that is absorbed. Only the main shares of the kinetic energy are given.", "The values leave out spin–orbit coupling.", "The remaining notes are on the crystal's structure and ground state.", "In a wide-gap oxide of Ti, V, Nb, Ta, Mo or W, the gap in r²SCAN is typically 0 to 15% below the measured edge of absorption, by our tests.", "With spin–orbit coupling a gap in r²SCAN is usually too narrow, so it needn't be nearer the real one than the gap without."], "caution": "The crystal's structure or ground state is in some doubt; see the notes after the results.", "values": {"infrared_active_lines": 57, "strongest_line_cm-1": 643, "its_intensity_km_per_mol": 766, "total_intensity_km_per_mol": 7531, "highest_polar_longitudinal_frequency_cm-1": 961, "lines": [{"frequency_cm-1": 52, "symmetry": "Ag", "relative_intensity": null, "raman_active": true, "kinetic_energy": "W 41%, Te 37%, O 22%"}, {"frequency_cm-1": 57, "symmetry": "Ag", "relative_intensity": null, "raman_active": true, "kinetic_energy": "Te 42%, W 36%, O 20%"}, {"frequency_cm-1": 60, "symmetry": "Au (∥ b)", "relative_intensity": 0, "raman_active": false, "kinetic_energy": "W 58%, O 23%, Te 17%"}, {"frequency_cm-1": 70, "symmetry": "Bg", "relative_intensity": null, "raman_active": true, "kinetic_energy": "W 49%, O 29%, Te 22%"}, {"frequency_cm-1": 74, "symmetry": "Au (∥ b)", "relative_intensity": 0, "raman_active": false, "kinetic_energy": "W 65%, O 24%"}, {"frequency_cm-1": 80, "symmetry": "Bg", "relative_intensity": null, "raman_active": true, "kinetic_energy": "W 54%, Te 26%, O 19%"}, {"frequency_cm-1": 81, "symmetry": "Bu (⊥ b)", "relative_intensity": 6, "raman_active": false, "kinetic_energy": "W 54%, O 23%, Te 18%"}, {"frequency_cm-1": 87, "symmetry": "Bg", "relative_intensity": null, "raman_active": true, "kinetic_energy": "W 52%, Te 26%, O 20%"}, {"frequency_cm-1": 89, "symmetry": "Ag", "relative_intensity": null, "raman_active": true, "kinetic_energy": "W 54%, Te 23%, O 19%"}, {"frequency_cm-1": 103, "symmetry": "Ag", "relative_intensity": null, "raman_active": true, "kinetic_energy": "Te 42%, W 31%, O 26%"}, {"frequency_cm-1": 104, "symmetry": "Bu (⊥ b)", "relative_intensity": 3, "raman_active": false, "kinetic_energy": "Te 57%, O 29%"}, {"frequency_cm-1": 115, "symmetry": "Bg", "relative_intensity": null, "raman_active": true, "kinetic_energy": "O 56%, Te 27%"}, {"frequency_cm-1": 120, "symmetry": "Au (∥ b)", "relative_intensity": 4, "raman_active": false, "kinetic_energy": "Te 67%, O 29%"}, {"frequency_cm-1": 125, "symmetry": "Ag", "relative_intensity": null, "raman_active": true, "kinetic_energy": "O 68%, Te 23%"}, {"frequency_cm-1": 134, "symmetry": "Bg", "relative_intensity": null, "raman_active": true, "kinetic_energy": "O 46%, Te 37%"}, {"frequency_cm-1": 139, "symmetry": "Au (∥ b)", "relative_intensity": 2, "raman_active": false, "kinetic_energy": "O 73%"}, {"frequency_cm-1": 147, "symmetry": "Bu (⊥ b)", "relative_intensity": 14, "raman_active": false, "kinetic_energy": "Te 42%, O 42%"}, {"frequency_cm-1": 149, "symmetry": "Au (∥ b)", "relative_intensity": 0, "raman_active": false, "kinetic_energy": "Te 61%, O 26%"}, {"frequency_cm-1": 152, "symmetry": "Bg", "relative_intensity": null, "raman_active": true, "kinetic_energy": "O 42%, Te 41%"}, {"frequency_cm-1": 155, "symmetry": "Bg", "relative_intensity": null, "raman_active": true, "kinetic_energy": "Te 42%, W 34%, O 20%"}, {"frequency_cm-1": 161, "symmetry": "Au (∥ b)", "relative_intensity": 0, "raman_active": false, "kinetic_energy": "Te 42%, W 29%, O 26%"}, {"frequency_cm-1": 161, "symmetry": "Ag", "relative_intensity": null, "raman_active": true, "kinetic_energy": "O 48%, Te 22%, W 21%"}, {"frequency_cm-1": 165, "symmetry": "Bu (⊥ b)", "relative_intensity": 6, "raman_active": false, "kinetic_energy": "Te 49%, W 25%, O 19%"}, {"frequency_cm-1": 167, "symmetry": "Ag", "relative_intensity": null, "raman_active": true, "kinetic_energy": "Te 43%, W 32%"}, {"frequency_cm-1": 176, "symmetry": "Ag", "relative_intensity": null, "raman_active": true, "kinetic_energy": "O 77%"}, {"frequency_cm-1": 178, "symmetry": "Bu (⊥ b)", "relative_intensity": 45, "raman_active": false, "kinetic_energy": "O 68%, W 25%"}, {"frequency_cm-1": 184, "symmetry": "Bg", "relative_intensity": null, "raman_active": true, "kinetic_energy": "O 43%, Li 25%, Te 19%"}, {"frequency_cm-1": 196, "symmetry": "Bu (⊥ b)", "relative_intensity": 60, "raman_active": false, "kinetic_energy": "O 64%, W 15%"}, {"frequency_cm-1": 198, "symmetry": "Bu (⊥ b)", "relative_intensity": 4, "raman_active": false, "kinetic_energy": "O 86%"}, {"frequency_cm-1": 202, "symmetry": "Au (∥ b)", "relative_intensity": 1, "raman_active": false, "kinetic_energy": "O 64%, Li 17%"}, {"frequency_cm-1": 204, "symmetry": "Bg", "relative_intensity": null, "raman_active": true, "kinetic_energy": "O 78%"}, {"frequency_cm-1": 210, "symmetry": "Au (∥ b)", "relative_intensity": 4, "raman_active": false, "kinetic_energy": "O 83%"}, {"frequency_cm-1": 213, "symmetry": "Ag", "relative_intensity": null, "raman_active": true, "kinetic_energy": "O 61%, Li 23%"}, {"frequency_cm-1": 232, "symmetry": "Bu (⊥ b)", "relative_intensity": 17, "raman_active": false, "kinetic_energy": "Li 62%, O 34%"}, {"frequency_cm-1": 242, "symmetry": "Ag", "relative_intensity": null, "raman_active": true, "kinetic_energy": "O 63%, Li 24%"}, {"frequency_cm-1": 246, "symmetry": "Bg", "relative_intensity": null, "raman_active": true, "kinetic_energy": "O 65%, Li 28%"}, {"frequency_cm-1": 253, "symmetry": "Bu (⊥ b)", "relative_intensity": 5, "raman_active": false, "kinetic_energy": "O 92%"}, {"frequency_cm-1": 255, "symmetry": "Au (∥ b)", "relative_intensity": 4, "raman_active": false, "kinetic_energy": "O 89%"}, {"frequency_cm-1": 260, "symmetry": "Ag", "relative_intensity": null, "raman_active": true, "kinetic_energy": "O 48%, Li 45%"}, {"frequency_cm-1": 265, "symmetry": "Bg", "relative_intensity": null, "raman_active": true, "kinetic_energy": "O 49%, Li 44%"}, {"frequency_cm-1": 267, "symmetry": "Au (∥ b)", "relative_intensity": 3, "raman_active": false, "kinetic_energy": "Li 70%, O 20%"}, {"frequency_cm-1": 278, "symmetry": "Ag", "relative_intensity": null, "raman_active": true, "kinetic_energy": "O 57%, Li 37%"}, {"frequency_cm-1": 279, "symmetry": "Ag", "relative_intensity": null, "raman_active": true, "kinetic_energy": "O 63%, Li 35%"}, {"frequency_cm-1": 282, "symmetry": "Bu (⊥ b)", "relative_intensity": 4, "raman_active": false, "kinetic_energy": "O 62%, Li 29%"}, {"frequency_cm-1": 283, "symmetry": "Bg", "relative_intensity": null, "raman_active": true, "kinetic_energy": "Li 69%, O 28%"}, {"frequency_cm-1": 295, "symmetry": "Bu (⊥ b)", "relative_intensity": 31, "raman_active": false, "kinetic_energy": "O 59%, Li 35%"}, {"frequency_cm-1": 298, "symmetry": "Au (∥ b)", "relative_intensity": 0, "raman_active": false, "kinetic_energy": "O 59%, Li 35%"}, {"frequency_cm-1": 301, "symmetry": "Au (∥ b)", "relative_intensity": 0, "raman_active": false, "kinetic_energy": "O 57%, Li 38%"}, {"frequency_cm-1": 304, "symmetry": "Bg", "relative_intensity": null, "raman_active": true, "kinetic_energy": "O 78%, Li 19%"}, {"frequency_cm-1": 307, "symmetry": "Bu (⊥ b)", "relative_intensity": 15, "raman_active": false, "kinetic_energy": "Li 65%, O 25%"}, {"frequency_cm-1": 308, "symmetry": "Ag", "relative_intensity": null, "raman_active": true, "kinetic_energy": "O 63%, Li 31%"}, {"frequency_cm-1": 318, "symmetry": "Bg", "relative_intensity": null, "raman_active": true, "kinetic_energy": "O 74%, Li 21%"}, {"frequency_cm-1": 320, "symmetry": "Au (∥ b)", "relative_intensity": 38, "raman_active": false, "kinetic_energy": "O 79%"}, {"frequency_cm-1": 329, "symmetry": "Au (∥ b)", "relative_intensity": 5, "raman_active": false, "kinetic_energy": "O 54%, Li 35%"}, {"frequency_cm-1": 329, "symmetry": "Ag", "relative_intensity": null, "raman_active": true, "kinetic_energy": "O 61%, Li 35%"}, {"frequency_cm-1": 332, "symmetry": "Bu (⊥ b)", "relative_intensity": 5, "raman_active": false, "kinetic_energy": "O 84%"}, {"frequency_cm-1": 338, "symmetry": "Au (∥ b)", "relative_intensity": 41, "raman_active": false, "kinetic_energy": "O 66%, Li 22%"}, {"frequency_cm-1": 345, "symmetry": "Bu (⊥ b)", "relative_intensity": 19, "raman_active": false, "kinetic_energy": "O 62%, Li 33%"}, {"frequency_cm-1": 346, "symmetry": "Au (∥ b)", "relative_intensity": 11, "raman_active": false, "kinetic_energy": "Li 49%, O 43%"}, {"frequency_cm-1": 348, "symmetry": "Bg", "relative_intensity": null, "raman_active": true, "kinetic_energy": "O 53%, Li 44%"}, {"frequency_cm-1": 349, "symmetry": "Bu (⊥ b)", "relative_intensity": 4, "raman_active": false, "kinetic_energy": "O 69%, Li 23%"}, {"frequency_cm-1": 351, "symmetry": "Ag", "relative_intensity": null, "raman_active": true, "kinetic_energy": "O 87%"}, {"frequency_cm-1": 370, "symmetry": "Ag", "relative_intensity": null, "raman_active": true, "kinetic_energy": "Li 67%, O 30%"}, {"frequency_cm-1": 371, "symmetry": "Bg", "relative_intensity": null, "raman_active": true, "kinetic_energy": "O 50%, Li 49%"}, {"frequency_cm-1": 375, "symmetry": "Au (∥ b)", "relative_intensity": 1, "raman_active": false, "kinetic_energy": "O 68%, Li 31%"}, {"frequency_cm-1": 376, "symmetry": "Ag", "relative_intensity": null, "raman_active": true, "kinetic_energy": "Li 54%, O 42%"}, {"frequency_cm-1": 377, "symmetry": "Bg", "relative_intensity": null, "raman_active": true, "kinetic_energy": "O 70%, Li 19%"}, {"frequency_cm-1": 381, "symmetry": "Bg", "relative_intensity": null, "raman_active": true, "kinetic_energy": "O 54%, Li 42%"}, {"frequency_cm-1": 389, "symmetry": "Ag", "relative_intensity": null, "raman_active": true, "kinetic_energy": "O 83%"}, {"frequency_cm-1": 389, "symmetry": "Bu (⊥ b)", "relative_intensity": 58, "raman_active": false, "kinetic_energy": "Li 58%, O 38%"}, {"frequency_cm-1": 390, "symmetry": "Au (∥ b)", "relative_intensity": 0, "raman_active": false, "kinetic_energy": "Li 71%, O 26%"}, {"frequency_cm-1": 392, "symmetry": "Bu (⊥ b)", "relative_intensity": 37, "raman_active": false, "kinetic_energy": "O 58%, Li 37%"}, {"frequency_cm-1": 412, "symmetry": "Ag", "relative_intensity": null, "raman_active": true, "kinetic_energy": "O 50%, Li 46%"}, {"frequency_cm-1": 412, "symmetry": "Bg", "relative_intensity": null, "raman_active": true, "kinetic_energy": "Li 51%, O 46%"}, {"frequency_cm-1": 413, "symmetry": "Bu (⊥ b)", "relative_intensity": 10, "raman_active": false, "kinetic_energy": "Li 64%, O 35%"}, {"frequency_cm-1": 418, "symmetry": "Au (∥ b)", "relative_intensity": 1, "raman_active": false, "kinetic_energy": "Li 82%, O 17%"}, {"frequency_cm-1": 422, "symmetry": "Bg", "relative_intensity": null, "raman_active": true, "kinetic_energy": "Li 51%, O 47%"}, {"frequency_cm-1": 428, "symmetry": "Ag", "relative_intensity": null, "raman_active": true, "kinetic_energy": "O 49%, Li 49%"}, {"frequency_cm-1": 431, "symmetry": "Bu (⊥ b)", "relative_intensity": 19, "raman_active": false, "kinetic_energy": "Li 73%, O 24%"}, {"frequency_cm-1": 433, "symmetry": "Au (∥ b)", "relative_intensity": 3, "raman_active": false, "kinetic_energy": "O 52%, Li 47%"}, {"frequency_cm-1": 436, "symmetry": "Bu (⊥ b)", "relative_intensity": 9, "raman_active": false, "kinetic_energy": "O 66%, Li 33%"}, {"frequency_cm-1": 438, "symmetry": "Ag", "relative_intensity": null, "raman_active": true, "kinetic_energy": "Li 71%, O 26%"}, {"frequency_cm-1": 444, "symmetry": "Bg", "relative_intensity": null, "raman_active": true, "kinetic_energy": "Li 63%, O 35%"}, {"frequency_cm-1": 455, "symmetry": "Bg", "relative_intensity": null, "raman_active": true, "kinetic_energy": "O 83%, Li 16%"}, {"frequency_cm-1": 459, "symmetry": "Au (∥ b)", "relative_intensity": 0, "raman_active": false, "kinetic_energy": "O 72%, Li 24%"}, {"frequency_cm-1": 469, "symmetry": "Bg", "relative_intensity": null, "raman_active": true, "kinetic_energy": "O 79%"}, {"frequency_cm-1": 477, "symmetry": "Ag", "relative_intensity": null, "raman_active": true, "kinetic_energy": "O 83%"}, {"frequency_cm-1": 478, "symmetry": "Au (∥ b)", "relative_intensity": 4, "raman_active": false, "kinetic_energy": "O 82%"}, {"frequency_cm-1": 485, "symmetry": "Bu (⊥ b)", "relative_intensity": 7, "raman_active": false, "kinetic_energy": "O 73%, Li 26%"}, {"frequency_cm-1": 506, "symmetry": "Bu (⊥ b)", "relative_intensity": 30, "raman_active": false, "kinetic_energy": "O 83%"}, {"frequency_cm-1": 506, "symmetry": "Ag", "relative_intensity": null, "raman_active": true, "kinetic_energy": "O 80%"}, {"frequency_cm-1": 512, "symmetry": "Au (∥ b)", "relative_intensity": 17, "raman_active": false, "kinetic_energy": "O 89%", "motion": "stretches W–O"}, {"frequency_cm-1": 531, "symmetry": "Bg", "relative_intensity": null, "raman_active": true, "kinetic_energy": "O 86%"}, {"frequency_cm-1": 600, "symmetry": "Ag", "relative_intensity": null, "raman_active": true, "kinetic_energy": "O 94%", "motion": "stretches Te–O"}, {"frequency_cm-1": 603, "symmetry": "Bu (⊥ b)", "relative_intensity": 71, "raman_active": false, "kinetic_energy": "O 95%", "motion": "stretches Te–O"}, {"frequency_cm-1": 613, "symmetry": "Au (∥ b)", "relative_intensity": 34, "raman_active": false, "kinetic_energy": "O 90%", "motion": "stretches Te–O"}, {"frequency_cm-1": 628, "symmetry": "Bg", "relative_intensity": null, "raman_active": true, "kinetic_energy": "O 91%", "motion": "stretches Te–O"}, {"frequency_cm-1": 643, "symmetry": "Bu (⊥ b)", "relative_intensity": 100, "raman_active": false, "kinetic_energy": "O 93%", "motion": "stretches Te–O"}, {"frequency_cm-1": 648, "symmetry": "Ag", "relative_intensity": null, "raman_active": true, "kinetic_energy": "O 93%", "motion": "stretches Te–O"}, {"frequency_cm-1": 656, "symmetry": "Au (∥ b)", "relative_intensity": 24, "raman_active": false, "kinetic_energy": "O 92%", "motion": "stretches Te–O"}, {"frequency_cm-1": 685, "symmetry": "Bg", "relative_intensity": null, "raman_active": true, "kinetic_energy": "O 89%", "motion": "stretches Te–O"}, {"frequency_cm-1": 695, "symmetry": "Ag", "relative_intensity": null, "raman_active": true, "kinetic_energy": "O 93%", "motion": "stretches Te–O"}, {"frequency_cm-1": 696, "symmetry": "Bu (⊥ b)", "relative_intensity": 5, "raman_active": false, "kinetic_energy": "O 93%", "motion": "stretches Te–O"}, {"frequency_cm-1": 724, "symmetry": "Au (∥ b)", "relative_intensity": 8, "raman_active": false, "kinetic_energy": "O 92%", "motion": "stretches Te–O"}, {"frequency_cm-1": 735, "symmetry": "Bg", "relative_intensity": null, "raman_active": true, "kinetic_energy": "O 91%", "motion": "stretches Te–O"}, {"frequency_cm-1": 786, "symmetry": "Ag", "relative_intensity": null, "raman_active": true, "kinetic_energy": "O 92%", "motion": "stretches W–O"}, {"frequency_cm-1": 789, "symmetry": "Bg", "relative_intensity": null, "raman_active": true, "kinetic_energy": "O 92%", "motion": "stretches W–O"}, {"frequency_cm-1": 805, "symmetry": "Au (∥ b)", "relative_intensity": 2, "raman_active": false, "kinetic_energy": "O 93%", "motion": "stretches W–O"}, {"frequency_cm-1": 806, "symmetry": "Bu (⊥ b)", "relative_intensity": 76, "raman_active": false, "kinetic_energy": "O 93%", "motion": "stretches W–O"}, {"frequency_cm-1": 868, "symmetry": "Ag", "relative_intensity": null, "raman_active": true, "kinetic_energy": "O 90%", "motion": "stretches W–O"}, {"frequency_cm-1": 870, "symmetry": "Au (∥ b)", "relative_intensity": 34, "raman_active": false, "kinetic_energy": "O 92%", "motion": "stretches W–O"}, {"frequency_cm-1": 872, "symmetry": "Bg", "relative_intensity": null, "raman_active": true, "kinetic_energy": "O 90%", "motion": "stretches W–O"}, {"frequency_cm-1": 889, "symmetry": "Bu (⊥ b)", "relative_intensity": 59, "raman_active": false, "kinetic_energy": "O 92%", "motion": "stretches W–O"}, {"frequency_cm-1": 938, "symmetry": "Au (∥ b)", "relative_intensity": 21, "raman_active": false, "kinetic_energy": "O 96%", "motion": "stretches W–O"}, {"frequency_cm-1": 940, "symmetry": "Ag", "relative_intensity": null, "raman_active": true, "kinetic_energy": "O 97%", "motion": "stretches W–O"}, {"frequency_cm-1": 944, "symmetry": "Bg", "relative_intensity": null, "raman_active": true, "kinetic_energy": "O 97%", "motion": "stretches W–O"}, {"frequency_cm-1": 957, "symmetry": "Bu (⊥ b)", "relative_intensity": 4, "raman_active": false, "kinetic_energy": "O 94%", "motion": "stretches W–O"}]}, "structure": {"cell": {"a": 5.39, "b": 12.977, "c": 8.507, "beta": 124.83}, "sites": [["Li", "4e", 0.0423, 0.0674, 0.2391], ["Li", "4e", 0.262, 0.1449, 0.0192], ["W", "4e", 0.4756, 0.0926, 0.7567], ["Te", "4e", 0.1805, 0.7041, 0.932], ["O", "4e", 0.1582, 0.0564, 0.7629], ["O", "4e", 0.1928, 0.6924, 0.7092], ["O", "4e", 0.2214, 0.2486, 0.6917], ["O", "4e", 0.3058, 0.0211, 0.1622], ["O", "4e", 0.314, 0.0928, 0.5087], ["O", "4e", 0.3299, 0.6569, 0.4678]], "relaxed_in": "r²SCAN", "starting_structure": "a measured one from the Crystallography Open Database"}, "ground_state": {"method": "r²SCAN", "program": "dft", "energy_above_hull_meV_per_atom": 0, "magnetic_order": "none"}, "notes_on_the_results": {"notes": ["The Born charges, as means over directions and each element's atoms, are 1.25 for Li, 5.16 for W, 3.98 for Te and −1.94 for O. A line's dipole needn't follow from the mean Born charges, since their principal values run from 4.22 to 6.32 for W, from 2.05 to 5.14 for Te and from −3.85 to −0.81 for O.", "The remaining notes are on the crystal's structure and ground state.", "The ground state's band edges weren't searched for again with spin–orbit coupling, so its gap with that may be too wide."]}, "run_times": {"this_property": ["r²SCAN DFPT Γ-point phonons, permittivity and Born charges with their ground state (40 atoms, 20 k-points, further k-points of its own for the field's response): 1.8 min on 16 vCPUs (AMD EPYC)."]}}